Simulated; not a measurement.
{"formula": "Ni3Cu4Zn", "space_group": "C2/m", "property": "plasma frequency and Fermi velocity", "method": {"name": "r²SCAN", "program": "The DFT code and BoltzTraP2 26.3.1", "known_error": "In our tests on 28 metals, its plasma frequencies missed the measured ones by 13% in the median and were mostly too high, most of all in the magnets Fe and FeSn, at 1.7 and 2.6 times the measured."}, "notes": ["BoltzTraP2 interpolated the bands from 6292 irreducible k-points. The sums over the Fermi surface are at 300 K, without spin–orbit coupling. The plasma frequency is Drude's, unscreened. All electrons are taken to have one mean free path λ, which isn't calculated. Correlations that make electrons heavier are left out.", "These are the figures of the magnetic order that is given, and can change much with that order."], "caution": "The crystal's structure or ground state is in some doubt; see the notes after the results.", "values": {"plasma_frequency_eV": 4.95, "rms_fermi_velocity_1e5_m_per_s": 4.76, "resistivity_times_mean_free_path_1e-16_ohm_m2": 10.1, "lowest_plasma_frequency_eV": 4.15, "highest_plasma_frequency_eV": 5.38, "resistivity_times_mean_free_path_along_best_axis_1e-16_ohm_m2": 8.0, "resistivity_times_mean_free_path_along_worst_axis_1e-16_ohm_m2": 15.0}, "structure": {"cell": {"a": 17.038, "b": 2.536, "c": 4.283, "beta": 104.47}, "sites": [["Ni", "2a", 0, 0, 0], ["Ni", "4i", 0.2499, 0, 0.248], ["Cu", "4i", 0.1273, 0, 0.4676], ["Cu", "4i", 0.3739, 0, 0.029], ["Zn", "2d", 0, 0.5, 0.5]], "relaxed_in": "r²SCAN", "starting_structure": "a calculated one from the Alexandria database"}, "ground_state": {"method": "r²SCAN", "program": "dft", "energy_above_hull_meV_per_atom": 46, "magnetic_order": "antiferromagnetic", "kind_of_order_is_decided_in_this_method": false}, "notes_on_the_results": {"notes": ["The plasma frequency is 5.38 eV along b, 5.22 at 11° from c and 4.15 at 11° from the normal to the bc plane, with a root mean square of 4.95. On their own k-mesh, these sums have 0.46 states per eV and atom at the Fermi level.", "The resistivity times λ is 8.00 × 10⁻¹⁶ Ω m² along b, 9.63 at 10° from c and 15.0 at 10° from the normal to the bc plane, with a harmonic mean of 10.1.", "The remaining notes are on the crystal's structure and ground state.", "Another structure of this formula, one from Alexandria in space group C2/m too but with its atoms arranged differently, lies 6 meV per atom below the crystal.", "The magnetic order is undecided, since the lowest states are too close to rank with confidence. DFT often gives a metal weak moments that the real one lacks, so this one's may not be real."]}, "run_times": {"this_property": ["r²SCAN single point with band energies, 46 runs (16 atoms, 480 k-points, spin-polarised): from 70 s (bands at 153 k-points) to 2.1 min (bands at 273 k-points) on 16 vCPUs (AMD EPYC), summing to 71 min.", "BoltzTraP2, band interpolation and Boltzmann transport, 4 runs (16 atoms): from 13 s (32 bands, 121 irreducible k-points) to 39 s (34 bands, 2,257 irreducible k-points) on 4 vCPUs (Intel Xeon), summing to 82 s.", "BoltzTraP2, band interpolation and Boltzmann transport (16 atoms, 34 bands, 6,292 irreducible k-points): 97 s on 32 vCPUs (AMD EPYC).", "Together these used 20 vCPU-hours."]}}